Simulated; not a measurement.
{"material": "TiAl(101) on ZrO₂(110) (polar orthorhombic hafnia structure)", "family": "metal films on oxides and halides", "design": {"metal": "TiAl(101)", "substrate": "o-ZrO2(110)"}, "interface": "TiAl(101) on ZrO₂(110) (polar orthorhombic hafnia structure)", "metal_structure": "L1₀", "model": "A clean film on a clean face, at 0 K. It is strained to a common cell with at least six of its atoms to a layer, and never to a smaller one or a multiple of that, even where the two lattices match, so it usually meets the face at many different sites. The work of adhesion is the work to part them, or twice the metal's surface energy if that is less. The contact angle follows from it by the Young–Dupré equation.", "method": "r²SCAN+rVV10 with PAW at 450 eV, in the DFT code. The learned potential PET-MAD searched for the face's reconstruction and the film's placing, and DFT relaxed the lowest that it found, with the ceramic's lower half held and the film's outer layers rigid. There is no dipole correction. Each material's crystal and surface energy, and an insulator's band edges, were calculated once beforehand, and aren't among this design's timed runs.", "check_against_measurements": {"summary": "The work of adhesion was compared with published wetting, mostly read at second hand (Harding 1970, Ogino 1973, Li 1992, Gladkikh 2015, and others). Nearly all is of liquid drops, whose works were divided by 0.78, the median ratio of the liquids' measured tensions to the calculated surface energies. On 46 pairs, changes were 0.73 J/m² off, against 0.84 for predicting none, but changes of substrate alone were no better than predicting none, and Fe, Co and Ni on silica came out about 1 J/m² too low. So the least change is supported only for a change of metal. A single contact angle, fitted to all pairs, does better, at 0.60. Pairs that reacted in the laboratory were left out, though some are allowed here, such as Ti on MgO. The angle was not scored, and the height and the barrier are unchecked. Three pairs that were found later, on Y₂O₃ and BaTiO₃, were missed by 0.4 to 0.6 J/m², and leave those figures nearly as they are. Only 16 of the listed crystals were compared, so the rest are unchecked, as are films of Sb, Bi and compounds.", "properties": {"work of adhesion": {"bar": "missed, with an error in a change of 0.73 J/m² where at most 0.45 was allowed, and 73% of signs right where 80% were needed", "least_change_taken_as_resolved": "0.8 J/m²"}}, "failed": {"a work of adhesion's change between two substrates": "an error in a change of 0.68 J/m², against a bar of 0.45 and 0.60 for predicting no change"}}, "known_limit": "The work to part is the strained film's, while the metal's surface energy is the unstrained one. The contact angle, the cap on the work of adhesion and any interface energy therefore mix the two, and may be biased where the strain changes the film's area by over 5%, as it does in this cell. The size of that bias wasn't calculated.", "warnings": ["The film is perfectly ordered, and none of its elements is let gather at a face. Its contact angle is only formal."], "work_of_adhesion_J_per_m2": 1.96, "work_to_part_J_per_m2": 1.96, "work_to_part_before_sides_relax_J_per_m2": 4.39, "work_to_part_by_PET_MAD_J_per_m2": 1.82, "given_back_as_sides_relax_J_per_m2": {"film": 0.54, "ceramic": 1.89}, "contact_angle_degrees": 92, "metal_surface_energy_J_per_m2": 2.05, "ceramic_surface_energy_mean_of_both_faces_J_per_m2": 1.87, "first_layer_above_highest_ceramic_atom_angstrom": 1.09, "first_layer_to_nearest_ceramic_atom": {"Al–O": {"least_angstrom": 1.87, "mean_angstrom": 3.06, "film_atoms": 5, "film_atoms_near_the_least": 1, "near_means_within_angstrom": 0.35}, "Al–Zr": {"least_angstrom": 2.78, "mean_angstrom": 2.92, "film_atoms": 5, "film_atoms_near_the_least": 4, "near_means_within_angstrom": 0.35}, "Ti–O": {"least_angstrom": 1.92, "mean_angstrom": 2.26, "film_atoms": 5, "film_atoms_near_the_least": 4, "near_means_within_angstrom": 0.35}, "Ti–Zr": {"least_angstrom": 3.19, "mean_angstrom": 3.37, "film_atoms": 5, "film_atoms_near_the_least": 4, "near_means_within_angstrom": 0.35}}, "in_the_top_angstrom_of_a_cell_of_the_bare_face": "4 O and 2 Zr", "area_angstrom2": 74.3, "film_principal_strains": [0.0417, 0.0307], "angle_as_laid_between_film_shortest_in_plane_bond_and_face_shortest_repeat_degrees": 90.0, "k_mesh": [5, 2, 1], "electron_barrier_with_HSE06_edges_eV": 1.38, "ceramic_HSE06_gap_on_its_mesh_eV": 5.52, "barrier_range_over_the_middle_atoms_eV": 0.71, "barrier_definition": "The bulk's HSE06 conduction edge, lined up on the electrostatic potential at the slab's middle atoms, less the slab's r²SCAN+rVV10 Fermi level. The range is the span of those atoms' line-ups. That span is between single sites of a thin, relaxed slab, and isn't the mean's error. In 173 test designs the innermost atoms alone moved the mean by at most about 0.25 eV.", "bulk_HSE06_and_r2SCAN_edges_seconds_on_16_CPUs": 137, "crystals": ["ZrO₂ is indexed in Pca21, with a = 5.271 Å, b = 5.061 Å, c = 5.084 Å, as DFT relaxed it. It started from the Materials Project's entry mp-556605, which PET-MAD relaxed first.", "TiAl is indexed in P4/mmm, with a = 2.806 Å, c = 4.057 Å, as DFT relaxed it. It started from the Materials Project's entry mp-1953, which PET-MAD relaxed first."], "structure_relaxed_by_PET_MAD": {"cell_angstrom": [[0.0, 5.084, 0.0], [-14.615, 0.0, 0.0], [0.0, 0.0, 29.643]], "elements": ["O", "O", "O", "O", "O", "O", "Zr", "Zr", "Zr", "Zr", "O", "O", "O", "O", "Zr", "Zr", "Zr", "Zr", "O", "O", "O", "O", "O", "O", "O", "O", "O", "O", "O", "O", "Zr", "Zr", "Zr", "Zr", "O", "O", "O", "O", "Zr", "Zr", "Zr", "Zr", "O", "O", "O", "O", "O", "O", "O", "O", "O", "O", "O", "O", "Zr", "Zr", "Zr", "Zr", "O", "O", "O", "O", "Zr", "Zr", "Zr", "Zr", "O", "O", "O", "O", "O", "O", "Ti", "Ti", "Ti", "Ti", "Ti", "Al", "Al", "Al", "Al", "Al", "Ti", "Ti", "Ti", "Ti", "Ti", "Al", "Al", "Al", "Al", "Al", "Ti", "Ti", "Ti", "Ti", "Ti", "Al", "Al", "Al", "Al", "Al", "Ti", "Ti", "Ti", "Ti", "Ti", "Al", "Al", "Al", "Al", "Al"], "positions_angstrom": [[-2.486, 1.207, 5.5], [-9.794, 1.207, 5.5], [-6.895, 3.432, 5.522], [-14.202, 3.432, 5.522], [-2.376, 3.839, 5.686], [-9.684, 3.839, 5.686], [-4.077, 0.016, 5.941], [-11.385, 0.016, 5.941], [-0.707, 5.009, 5.969], [-8.015, 5.009, 5.969], [-5.995, 0.846, 6.035], [-13.302, 0.846, 6.035], [-4.48, 3.279, 6.818], [-11.787, 3.279, 6.818], [-2.503, 2.534, 7.251], [-9.81, 2.534, 7.251], [-6.332, 2.565, 7.267], [-13.64, 2.565, 7.267], [-0.806, 1.271, 7.598], [-8.114, 1.271, 7.598], [-3.681, 0.742, 7.717], [-10.989, 0.742, 7.717], [-0.748, 3.832, 7.718], [-8.056, 3.832, 7.718], [-5.965, 1.264, 9.092], [-13.272, 1.264, 9.092], [-3.103, 3.255, 9.13], [-10.411, 3.255, 9.13], [-5.863, 3.813, 9.201], [-13.171, 3.813, 9.201], [-0.378, 0.022, 9.422], [-7.686, 0.022, 9.422], [-4.197, 5.067, 9.591], [-11.505, 5.067, 9.591], [-2.206, 0.711, 10.001], [-9.514, 0.711, 10.001], [-0.7, 3.299, 10.535], [-7.978, 3.377, 10.637], [-6.025, 2.59, 10.888], [-13.336, 2.534, 10.906], [-2.493, 2.496, 11.013], [-9.814, 2.498, 11.076], [-4.448, 1.212, 11.261], [-11.734, 1.211, 11.283], [-7.18, 0.901, 11.409], [-14.457, 0.773, 11.376], [-4.196, 3.738, 11.264], [-11.512, 3.756, 11.379], [-2.307, 1.101, 12.76], [-9.692, 1.154, 12.763], [-6.097, 3.859, 12.817], [-13.856, 3.33, 12.805], [-2.237, 3.688, 12.857], [-9.328, 3.706, 12.975], [-3.992, -0.126, 12.948], [-11.283, -0.177, 13.112], [-0.472, 5.022, 13.133], [-7.806, 5.097, 13.142], [-4.472, 1.586, 14.039], [-12.965, 0.59, 13.95], [-4.054, 4.028, 14.834], [-11.529, 3.032, 14.148], [-2.464, 2.402, 14.558], [-9.664, 2.292, 14.653], [-5.953, 2.803, 14.759], [-13.488, 2.507, 14.714], [-0.613, 1.458, 14.484], [-7.64, 1.836, 14.141], [-2.572, 0.805, 16.129], [-10.157, 0.272, 15.058], [-0.76, 3.905, 15.004], [-7.079, 4.565, 15.097], [-1.075, 4.59, 16.766], [-3.947, 4.577, 16.817], [-6.99, 4.881, 16.968], [-9.945, 5.082, 16.964], [-12.827, 4.972, 17.365], [0.419, 2.253, 17.506], [-2.574, 2.142, 17.455], [-5.544, 2.206, 17.464], [-8.478, 2.375, 17.361], [-11.388, 2.447, 17.324], [-1.088, 1.376, 19.597], [-4.079, 1.377, 19.588], [-7.031, 1.405, 19.592], [-9.899, 1.414, 19.586], [-12.752, 1.427, 19.641], [0.314, 3.986, 19.515], [-2.586, 3.978, 19.469], [-5.516, 3.976, 19.455], [-8.451, 3.991, 19.47], [-11.308, 3.989, 19.51], [-1.122, 3.08, 21.836], [-4.045, 3.08, 21.836], [-6.969, 3.08, 21.836], [-9.892, 3.08, 21.836], [-12.815, 3.08, 21.836], [0.339, 5.622, 21.836], [-2.584, 5.622, 21.836], [-5.507, 5.622, 21.836], [-8.43, 5.622, 21.836], [-11.353, 5.622, 21.836], [-1.122, 4.725, 24.143], [-4.045, 4.725, 24.143], [-6.969, 4.725, 24.143], [-9.892, 4.725, 24.143], [-12.815, 4.725, 24.143], [0.339, 2.183, 24.143], [-2.584, 2.183, 24.143], [-5.507, 2.183, 24.143], [-8.43, 2.183, 24.143], [-11.353, 2.183, 24.143]]}, "structure_relaxed_by_DFT": {"cell_angstrom": [[0.0, 5.084, 0.0], [-14.615, 0.0, 0.0], [0.0, 0.0, 29.643]], "elements": ["O", "O", "O", "O", "O", "O", "Zr", "Zr", "Zr", "Zr", "O", "O", "O", "O", "Zr", "Zr", "Zr", "Zr", "O", "O", "O", "O", "O", "O", "O", "O", "O", "O", "O", "O", "Zr", "Zr", "Zr", "Zr", "O", "O", "O", "O", "Zr", "Zr", "Zr", "Zr", "O", "O", "O", "O", "O", "O", "O", "O", "O", "O", "O", "O", "Zr", "Zr", "Zr", "Zr", "O", "O", "O", "O", "Zr", "Zr", "Zr", "Zr", "O", "O", "O", "O", "O", "O", "Ti", "Ti", "Ti", "Ti", "Ti", "Al", "Al", "Al", "Al", "Al", "Ti", "Ti", "Ti", "Ti", "Ti", "Al", "Al", "Al", "Al", "Al", "Ti", "Ti", "Ti", "Ti", "Ti", "Al", "Al", "Al", "Al", "Al", "Ti", "Ti", "Ti", "Ti", "Ti", "Al", "Al", "Al", "Al", "Al"], "positions_angstrom": [[-2.486, 1.207, 5.5], [-9.794, 1.207, 5.5], [-6.895, 3.432, 5.522], [-14.202, 3.432, 5.522], [-2.376, 3.839, 5.686], [-9.684, 3.839, 5.686], [-4.077, 0.016, 5.941], [-11.385, 0.016, 5.941], [-0.707, 5.009, 5.969], [-8.015, 5.009, 5.969], [-5.995, 0.846, 6.035], [-13.302, 0.846, 6.035], [-4.48, 3.279, 6.818], [-11.787, 3.279, 6.818], [-2.503, 2.534, 7.251], [-9.81, 2.534, 7.251], [-6.332, 2.565, 7.267], [-13.64, 2.565, 7.267], [-0.806, 1.271, 7.598], [-8.114, 1.271, 7.598], [-3.681, 0.742, 7.717], [-10.989, 0.742, 7.717], [-0.748, 3.832, 7.718], [-8.056, 3.832, 7.718], [-5.965, 1.264, 9.092], [-13.272, 1.264, 9.092], [-3.103, 3.255, 9.13], [-10.411, 3.255, 9.13], [-5.863, 3.813, 9.201], [-13.171, 3.813, 9.201], [-0.378, 0.022, 9.422], [-7.686, 0.022, 9.422], [-4.197, 5.067, 9.591], [-11.505, 5.067, 9.591], [-2.206, 0.711, 10.001], [-9.514, 0.711, 10.001], [-0.71, 3.296, 10.507], [-7.984, 3.37, 10.615], [-6.031, 2.595, 10.914], [-13.346, 2.538, 10.929], [-2.496, 2.489, 11.044], [-9.825, 2.496, 11.114], [-4.444, 1.228, 11.241], [-11.737, 1.229, 11.259], [-7.169, 0.888, 11.376], [-14.459, 0.772, 11.358], [-4.184, 3.754, 11.256], [-11.505, 3.774, 11.362], [-2.307, 1.082, 12.753], [-9.699, 1.139, 12.746], [-6.1, 3.843, 12.786], [-13.836, 3.342, 12.785], [-2.238, 3.674, 12.85], [-9.331, 3.69, 12.96], [-4.001, -0.12, 12.969], [-11.302, -0.189, 13.143], [-0.475, 5.023, 13.158], [-7.816, 5.087, 13.13], [-4.473, 1.602, 14.004], [-12.981, 0.571, 13.97], [-4.077, 4.035, 14.826], [-11.527, 3.023, 14.096], [-2.447, 2.423, 14.57], [-9.648, 2.281, 14.661], [-5.962, 2.799, 14.766], [-13.474, 2.522, 14.739], [-0.61, 1.497, 14.444], [-7.627, 1.835, 14.054], [-2.563, 0.778, 16.093], [-10.156, 0.283, 15.034], [-0.75, 3.926, 14.991], [-7.087, 4.556, 15.056], [-1.086, 4.559, 16.813], [-3.931, 4.55, 16.828], [-7.022, 4.872, 16.948], [-9.942, 5.013, 16.942], [-12.814, 4.946, 17.335], [0.416, 2.223, 17.471], [-2.579, 2.109, 17.411], [-5.514, 2.17, 17.439], [-8.422, 2.329, 17.321], [-11.372, 2.411, 17.31], [-1.084, 1.387, 19.572], [-4.053, 1.385, 19.579], [-7.001, 1.397, 19.591], [-9.874, 1.402, 19.561], [-12.745, 1.426, 19.614], [0.325, 3.971, 19.502], [-2.574, 3.957, 19.438], [-5.499, 3.956, 19.449], [-8.425, 3.965, 19.451], [-11.302, 3.978, 19.494], [-1.108, 3.06, 21.802], [-4.032, 3.06, 21.802], [-6.955, 3.06, 21.802], [-9.878, 3.06, 21.802], [-12.801, 3.06, 21.802], [0.353, 5.602, 21.802], [-2.57, 5.602, 21.802], [-5.493, 5.602, 21.802], [-8.416, 5.602, 21.802], [-11.339, 5.602, 21.802], [-1.108, 4.705, 24.11], [-4.032, 4.705, 24.11], [-6.955, 4.705, 24.11], [-9.878, 4.705, 24.11], [-12.801, 4.705, 24.11], [0.353, 2.163, 24.11], [-2.57, 2.163, 24.11], [-5.493, 2.163, 24.11], [-8.416, 2.163, 24.11], [-11.339, 2.163, 24.11]]}, "notes_on_the_results": {"warnings": ["The ceramic's top, from which the height is taken, is at its highest O, and 1.14 Å above the bare face's. Of the atoms in its outer 1 Å, 4 of 10 O have risen by 0.33 to 1.16 Å, 3 of 4 Zr have risen by 0.17 to 0.25 Å and 3 of 10 O have sunk by 0.33 to 0.72 Å. The rest have kept their heights within 0.1 Å."]}, "run_times": ["search of a film's placings with PET-MAD (112 atoms): 134 s on 16 vCPUs (Intel Xeon).", "r²SCAN+rVV10 relaxation of a slab, 6 runs (40 to 112 atoms): 41 to 828 s each on 16 vCPUs (AMD EPYC).", "r²SCAN+rVV10 levels of a slab (112 atoms): 45 s on 16 vCPUs (AMD EPYC)."]}